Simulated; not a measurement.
{"formula": "Co2As2O7", "space_group": "Cm", "property": "magnetic ground state among collinear orders", "method": {"name": "r²SCAN+U (U = 2.3 eV on Co)", "program": "dft", "known_error": "On oxides and halides with a U in our tests, it told rightly whether a magnet has a net moment or is an antiferromagnet in 158 of 184, missed measured ordered moments by 0.3 μB on average, and gave an order to 10 of 11 that really have none. Its competing phases and elements may have used any of our builds. Put on one zero, their energies agreed within 0.13 meV per atom in nine of ten, but about one magnetic run in fifty ended in another state."}, "notes": ["The moments are spins alone, and a site's is that within a sphere whose radius is about 0.4 of its atom's shortest bond.", "In our tests on oxides, the gap in r²SCAN with a U missed measured ones by 0.5 eV on average, and was about as often too wide as too narrow."], "caution": "Some of these results are doubtful; see the notes after them.", "values": {"magnetic_order": "antiferromagnetic", "kind_of_order_is_decided_in_this_method": true, "net_moment_μB_per_formula_unit": 0.0, "site_moments_μB": {"Co": [2.61, -2.61]}, "list_of_orders": [{"order": "the ground state's order (spins opposed in all of the Co–Co pairs at 3.28 Å, all at 3.41 Å and all at 4.80 Å)", "energy_meV_per_magnetic_atom": -8.6}, {"order": "spins opposed in all of the Co–Co pairs at 3.28 Å, all at 3.41 Å and none at 4.80 Å", "energy_meV_per_magnetic_atom": -7.0}, {"order": "spins opposed in none of the Co–Co pairs at 3.28 Å, all at 3.41 Å and none at 4.80 Å", "energy_meV_per_magnetic_atom": -6.7}, {"order": "spins opposed in none of the Co–Co pairs at 3.28 Å, all at 3.41 Å and all at 4.80 Å", "energy_meV_per_magnetic_atom": -5.9}, {"order": "parallel spins", "energy_meV_per_magnetic_atom": 0}]}, "structure": {"cell": {"a": 6.539, "b": 8.54, "c": 4.79, "beta": 102.24}, "sites": [["Co", "4b", 0, 0.1922, 0], ["As", "2a", 0.252, 0, 0.6052], ["As", "2a", 0.7212, 0, 0.4146], ["O", "2a", 0.1162, 0, 0.2645], ["O", "2a", 0.5135, 0, 0.5775], ["O", "2a", 0.9117, 0, 0.715], ["O", "4b", 0.2248, 0.3377, 0.2201], ["O", "4b", 0.2534, 0.168, 0.7908]], "relaxed_in": "r²SCAN+U (U = 2.3 eV on Co)", "starting_structure": "a calculated one from the Materials Project"}, "ground_state": {"method": "r²SCAN+U", "program": "dft", "energy_above_hull_meV_per_atom": 19}, "notes_on_the_results": {"notes": ["By their coarse meshes of k-points, the list's energies can be several meV off.", "The crystal's relaxation began in space group P1 with 11 atoms in the primitive cell, and ended within 0.03 Å of the higher symmetry of space group Cm.", "Another structure of this formula, a measured one (COD 2104872) in space group P-1, lies 6 meV per atom below the crystal.", "Spins are opposed in all of the Co–Co pairs at 3.28 Å and in all at 3.42 Å.", "This is the lowest state found from ten collinear starts. The list's distances and energies, per Co, are from rougher runs with fewer k-points, on the structure relaxed from parallel spins. With the two compared states relaxed and with the full k-points, this state lies 8.8 meV per Co below parallel spins. The list leaves out further states, from −4.0 up.", "The electrons with a U may settle in several states, and this is the lowest that a search found in this cell."]}}